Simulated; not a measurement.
{"formula": "SrVF6", "space_group": "P-1", "property": "refractive index and optical absorption", "method": {"name": "r²SCAN+U by independent particles, moved to HSE06's gap, without excitons, local fields, phonons or spin–orbit coupling", "program": "dft", "known_error": "We have no test on magnets, and in our tests on 54 other crystals with direct gaps over 1.2 eV, it missed the refractive index measured below the gap by 3% on average."}, "notes": ["The onsets share the error of HSE06's gap. In our tests on 44 magnetic insulators of 3d metals, HSE06 missed the measured gap, mostly an edge of absorption, by 0.7 eV on average, and was usually too wide.", "Coordinates of k are in the reciprocal axes of the conventional cell.", "The remaining notes are on the crystal's structure and ground state.", "In our tests on five chlorides and bromides, the gap in r²SCAN with a U was up to 1.5 eV too narrow. We have tested no fluoride, whose gap may be several eV too narrow.", "r²SCAN+U can choose the wrong magnetic order, or give one to a crystal that really has none.", "A U can give moments to a compound with one d electron that really has none, as it does the metal SrVO₃, and VO₂, whose ions really pair.", "With a U, an order of the d orbitals can distort a crystal far more than it really does."], "caution": "Some of these results are doubtful; see the notes after them.", "structure": {"cell": {"a": 4.626, "b": 4.646, "c": 4.819, "alpha": 98.12, "beta": 98.09, "gamma": 98.47}, "sites": [["Sr", "1a", 0, 0, 0], ["V", "1h", 0.5, 0.5, 0.5], ["F", "2i", 0.1886, 0.2582, 0.5767], ["F", "2i", 0.2504, 0.5716, 0.1878], ["F", "2i", 0.4251, 0.8165, 0.747]], "relaxed_in": "r²SCAN+U (U = 1 eV on V)", "starting_structure": "a calculated one from the Open Quantum Materials Database"}, "values": {"refractive_index_at_long_wavelengths": 1.61, "electronic_permittivity": 2.6, "refractive_index_at_589_nm": 1.63, "refractive_index_at_589_nm_by_polarisation": {"at 35° from b": 1.6, "nearly perpendicular to the ab plane": 1.63, "at 44° from a": 1.67}, "birefringence_at_long_wavelengths": 0.06, "birefringence_at_589_nm": 0.064, "abbe_number": 42, "onset_of_direct_absorption_at_1_per_μm_eV": 3.46, "onset_above_band_gap_eV": 0.16, "onset_of_direct_absorption_at_10_per_μm_eV": 6.08, "direct_absorption_at_589_nm_per_μm": 0, "efficiency_of_an_ideal_solar_cell_0.5_μm_thick_by_direct_absorption_percent": 0.7}, "ground_state": {"method": "r²SCAN+U", "program": "dft", "energy_above_hull_meV_per_atom": 0, "magnetic_order": "ferromagnetic", "kind_of_order_is_decided_in_this_method": false}, "notes_on_the_results": {"notes": ["Every transition is moved up by 1.94 eV, which makes the least direct gap 3.37 eV, as in HSE06. The band gap in HSE06 is 3.30 eV, and without phonons nothing is absorbed between the two.", "The transition across r²SCAN+U's least direct gap, at the zone-boundary point k = (0.5, −0.5, 0), is forbidden or nearly so: its Kane energy 2|p|²/m is under 0.01 eV. No transition at that point up to 3.0 eV higher has a mean Kane energy of 1 eV.", "The polarisations' onsets lie close together: their spread, from where one reaches 1 per μm to where all do, is 0.03 eV.", "Up to 10 eV, the mean ε₂, smoothed by 0.1 eV, has peaks of 0.18 at 3.5 eV, 1.3 at 6.2 eV and 2.3 at 7.0 eV.", "The shift exceeds the gap that it corrects, so the strength of the absorption near the edge is uncertain. Where that absorption is strong, the index is uncertain too, even at long wavelengths. In a magnet one shift for all transitions is crude, and those within an ion's own shell, which colour many such crystals, are missing.", "The remaining notes are on the crystal's structure and ground state.", "The crystal's relaxation moved far from the starting structure.", "The crystal's relaxation began in space group Fm-3m with 8 atoms in the primitive cell, and didn't keep that symmetry.", "The magnetic order is undecided, since the lowest states are too close to rank with confidence.", "The gap depends on the order: in r²SCAN+U and on the same k-points, another state, with opposed spins and no net moment, has a gap that is 0.11 eV wider."]}, "run_times": {"this_property": ["HSE06 single point with band energies (8 atoms, 75 k-points, bands at 7 k-points, spin-polarised): 23 s on 16 vCPUs (AMD EPYC).", "r²SCAN+U single point with independent-particle optics (8 atoms, 420 k-points, 210-point k-mesh for the optics, 66 bands, k·p interpolation between the k-points, spin-polarised): 32 s on 16 vCPUs (AMD EPYC).", "r²SCAN+U single point with independent-particle optics (8 atoms, 420 k-points, 1 k-point for the optics, 21 empty bands, spin-polarised): 38 s on 16 vCPUs (AMD EPYC).", "Together these used 25 vCPU-minutes."]}}